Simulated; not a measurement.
{"formula": "GeTaTe4", "space_group": "Cmc2_1", "property": "electric field gradients and quadrupole couplings", "method": {"name": "r²SCAN+rVV10", "program": "dft", "known_error": "In our tests on 74 crystals, 83 quadrupole couplings of various elements lay typically 10% from the measured ones, and within 25% four times in five, though small ones can be far off."}, "notes": ["The gradients are for atoms at rest. Vzz is the tensor's principal value of largest size. A coupling is the size of eQVzz/h, for the isotope's tabulated quadrupole moment Q (Stone, IAEA, INDC(NDS)-0833, 2021). A site's number counts its element's sites in the structure's order.", "Spin–orbit coupling is left out, which can move the gradients at and beside Ta and Te. In our tests it moved some heavy elements' by next to nothing, and Bi's in Bi₂Se₃ by over half.", "At Ta, Te1, Te2, Te3 and Te4, a coarser mesh of k-points may change the gradient by up to a quarter, or by 0.04 × 10²¹ V/m² where it is small."], "structure": {"cell": {"a": 3.827, "b": 16.285, "c": 10.9}, "sites": [["Ge", "4a", 0, 0.2325, 0], ["Ta", "4a", 0, 0.3502, 0.183], ["Te", "4a", 0, 0.0259, 0.738], ["Te", "4a", 0, 0.1144, 0.4955], ["Te", "4a", 0, 0.2729, 0.7599], ["Te", "4a", 0, 0.3795, 0.4558]], "relaxed_in": "r²SCAN+rVV10", "starting_structure": "a calculated one from the Alexandria database"}, "values": {"sites": {"Ge": {"Vzz_1e21_V_per_m2": -10.7, "asymmetry": 0.47, "Vzz_axis": "towards a neighbouring Ta", "isotope": "73Ge", "quadrupole_coupling_size_MHz": 50.9, "highest_NQR_line_MHz": 8.33}, "Ta": {"Vzz_1e21_V_per_m2": -8.66, "asymmetry": 0.05, "isotope": "181Ta", "quadrupole_coupling_size_MHz": 664, "highest_NQR_line_MHz": 142}, "Te1": {"Vzz_1e21_V_per_m2": 23.7, "asymmetry": 0.05}, "Te2": {"Vzz_1e21_V_per_m2": 8.4, "asymmetry": 0.42}, "Te3": {"Vzz_1e21_V_per_m2": 24.2, "asymmetry": 0.58}, "Te4": {"Vzz_1e21_V_per_m2": -28.9, "asymmetry": 0.4}}}, "ground_state": {"method": "r²SCAN+rVV10", "program": "dft", "energy_above_hull_meV_per_atom": 53, "magnetic_order": "none"}, "notes_on_the_results": {"notes": ["By Löwdin's projections, Ge's p orbital along the axis of Vzz holds 0.95 electrons, and the two across it 0.78 each on average. These counts move charge from anions to cations, so they compare only between sites with like neighbours, and to about 0.03 electron. In our tests an imbalance of under 0.2 electron followed the gradient poorly."]}, "run_times": {"this_property": ["r²SCAN+rVV10 single point with electric field gradients, 2 runs (12 atoms): 19 s (270 k-points) and 58 s (640 k-points) on 16 vCPUs.", "r²SCAN+rVV10 single point (12 atoms, 270 k-points): 26 s on 16 vCPUs (AMD EPYC).", "Together these used 27 vCPU-minutes."]}}